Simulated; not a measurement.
{"reaction": "[In(H₂O)₆]³⁺ + C₅HF₆O₂⁻ ⇌ [In(C₅HF₆O₂)(H₂O)₄]²⁺ + 2 H₂O", "what": "Binding of C₅HF₆O₂⁻, to give In(III) with 1 × hexafluoroacetylacetonate, at a net charge of +2", "ligand": {"name": "hexafluoroacetylacetonate", "as_a_neutral_molecule": "C₅H₂F₆O₂", "SMILES_without_its_movable_protons,_and_with_its_donors_numbered": "FC(F)(F)C(=[O:1])[CH-:3]C(C(F)(F)F)=[O:2]"}, "about": "An equilibrium in water at 25 °C and infinite dilution, of the sort that decides what wet etches, cleans and polishes dissolve and keep in solution. A complex here has one central atom, and is given in its lowest form found, with whatever number of bound waters that has. Ions and ligands are crossed to fill series, so many of these species would really precipitate, polymerise or react further, or form too slowly to be seen, and none of that is considered.", "series": ["Binding of C₅HF₆O₂⁻, to give M(III) with 1 × hexafluoroacetylacetonate, at a net charge of +2", "Binding of L, with a charge of −1, to give In(III) with 1 × L, at a net charge of +2", "Binding of C₅HF₆O₂⁻, to give In(III) with n × hexafluoroacetylacetonate, at a net charge of +3 − n"], "method": {"solvent": "There are two models of the water, both inside a continuum. The fuller one gives each solute 12 explicit outer waters, beyond any that are bound to its centre. The other has no outer waters. The continuum has no hydrogen bonds, and hydrates small or highly charged ions too weakly, so without outer waters a reaction that neutralises charge is often too favourable by many powers of ten.", "structures": "The learned potential OrbMol-v2, with a cheap continuum and corrections from DFT, searched the number of bound waters, the donors, the protons' places, the shape and the conformation. The lowest forms were then relaxed in B3LYP-D4 by PySCF, in C-PCM water with SMD's radii, with def2-SVP on H to F, def2-TZVP on heavier atoms (less the main groups' f functions), and diffuse functions on N, chalcogens and halogens. They were ranked by their free energy in ωB97M-V, the main method, less 8 kJ/mol for each bound water, which is our estimate of its gain from outer waters. The lowest was given outer waters, as were any close second and any likely form with one or two more bound waters, which may last only among outer ones. The lowest of those was then taken, by that method and the potential's vibrations, or by DFT's own where those were in doubt. It's used in every method. The model with no outer waters uses the form from which that cluster was begun, which needn't be its own lowest. Except under its clusters, a species is described below as it is with no outer waters.", "outer_waters": "The learned potential searched about 250 arrangements of the outer waters on that form, and B3LYP-D4 relaxed the whole of the likeliest cluster in which the solute keeps its protons and ligands. Its vibrations are from one-sided differences of DFT's forces, less the potential's estimate of their anharmonic error. A solute X has the chemical potential of X(H₂O)₁₂, less that of (H₂O)₁₂ at a twelfth of the liquid's concentration. One minimum so stands for the liquid's many arrangements. Bound waters may come off as it relaxes, which leaves more than 12 outer ones, and those further ones are subtracted at water's own chemical potential. The solute's conformation isn't searched again among the waters, so it may keep an inner hydrogen bond that they would really open. A free ligand, or an ion with only water's ligands, usually has the mean of two or three independent searches. Any CCSD(T) value with outer waters is ωB97M-V's, plus what CCSD(T) changes in the reaction without them, in which each proton is for this counted as H₃O⁺ less H₂O. There is none if a species has another form among the waters.", "free_energies": "All methods share the terms for nuclear motion: a rigid rotor with B3LYP-D4's unscaled harmonic vibrations, from differences of its forces, with Grimme's free-rotor entropy for modes under about 100 cm⁻¹. Small imaginary wavenumbers, which waters' nearly free turns often give, count as real. The terms include the spin's multiplicity and the symmetry number, which for a complex and its clusters is that of its donors on the nearest ideal polyhedron, halved if it's chiral and its ligand isn't. A linear complex has the whole molecule's, if that is larger. Other forms, conformers and orbital degeneracy aren't counted. Solutes are at 1 mol/L, and water is the pure liquid.", "energies": "Final energies are single points by PySCF, in the def2-TZVPD basis with density fitting, in SMD's continuum of water at 25 °C, with SMD18's radii for Br and I and at least 2 Å for each metal. Elements past Kr have def2's scalar-relativistic core potentials, and there is no other relativity, no spin–orbit coupling and no counterpoise correction. The second continuum is C-PCM, with 1.2 times the van der Waals radii (1.32 Å for H, and at least 2.4 Å for metals) and no surface tensions. The values in a vacuum are on the same structures. There most ions with two or more negative charges don't bind their last electrons, which only the basis holds in.", "water": "With outer waters, a water molecule's chemical potential is the step from (H₂O)₁₂ to (H₂O)₁₃, by the means of about 16 searches of each. Without them, it's that of one molecule in the continuum, at 55.34 mol/L.", "properties": "Charges, spins and Wiberg's bond orders are of ωB97M-V's orbitals in SMD, in intrinsic atomic orbitals that are built on the free atoms' Hartree–Fock orbitals. The frontier levels are that calculation's too, where the lowest empty one is often a diffuse state, and the dipole is about the centre of mass.", "tests": "Of 464 species that were searched again with twice the starts, 13 came out over 14 kJ/mol lower with outer waters, which is 2.5 powers of ten in a constant, and 13 as much higher. The largest fall was 25 kJ/mol. Of 925 searches of outer waters on ions that had several, 1 ended over 25 kJ/mol above their middle one, or the lower of two. Such a stray is left out, but wouldn't be noticed in a complex with a ligand, which nearly always has only one. In 189 reactions with no outer waters, ωB97M-V/def2-QZVPPD was 2.9 kJ/mol from the main method on average (4.2% of their free energies' mean size). In 189 reactions with no outer waters, ωB97M-V by Psi4 was 0.9 kJ/mol from the main method on average (1.3% of their free energies' mean size).", "runs": "The runs below include those on rival forms, whose warnings needn't apply to the forms that are used."}, "results": [{"model": "with 12 outer waters", "equation": "[In(H₂O)₆]³⁺ + C₅HF₆O₂⁻ ⇌ [In(C₅HF₆O₂)(H₂O)₄]²⁺ + 2 H₂O", "known_error": "Against 553 binding constants that were measured, or follow from measured constants, ωB97M-V's values with 12 outer waters were 2.5 powers of ten off on average (50% of their mean size), with a mean error of +1.8. The other methods' average misses were: PBE0-D3(BJ) 3.3, r²SCAN-D4 2.9, CCSD(T) 2.5 (on 131). Between like-charged cases that differ only in the ion or the ligand, the 2741 changes were off by 67% of their measured mean size, and 92% of the 1754 of a power of ten or more had the right sign. Within one oxidation state, the 2708 changes were off by 67% of their measured mean size, and 92% of the 1736 of a power of ten or more had the right sign. The check of ωB97M-V, whose marks were 2 powers of ten, 50% and 85%, was missed. For the 172 with a ligand that we class, like this one, as binding by two donors, the mean error was +2.3, with a standard deviation of 1.8. For the 51 with this case's charges, the mean error was +0.3, with a standard deviation of 2.1. For the 17 with this ion, the mean error was +0.4, with a standard deviation of 2.4. Too few have this ligand to give an error for those.", "scatter": "Independent searches of one solute's outer waters scatter by about 6 kJ/mol, which here is a standard deviation of about 1.4 in the value.", "log₁₀ K of binding": {"ωB97M-V": 4.3, "PBE0-D3(BJ)": 5.9, "r²SCAN-D4": 4.9}, "agreement": "The 3 methods agree in sign, and span 1.6, or 37% of ωB97M-V's value. They share the structures and the model of the water, whose errors aren't in that spread."}, {"model": "with no outer waters", "equation": "[In(H₂O)₆]³⁺ + C₅HF₆O₂⁻ ⇌ [In(C₅HF₆O₂)(H₂O)₄]²⁺ + 2 H₂O", "known_error": "Against 553 binding constants that were measured, or follow from measured constants, ωB97M-V's values with no outer waters were 9.3 powers of ten off on average (185% of their mean size), with a mean error of +9.3. The other methods' average misses were: PBE0-D3(BJ) 10.0, r²SCAN-D4 10.1, LC-ωPBE-D3(BJ) 10.4, CCSD(T) 9.1 (on 188). Between like-charged cases that differ only in the ion or the ligand, the 2741 changes were off by 121% of their measured mean size, and 93% of the 1754 of a power of ten or more had the right sign. Within one oxidation state, the 2708 changes were off by 120% of their measured mean size, and 93% of the 1736 of a power of ten or more had the right sign. The check of ωB97M-V, whose marks were 2 powers of ten, 50% and 85%, was missed. For the 172 with a ligand that we class, like this one, as binding by two donors, the mean error was +9.8, with a standard deviation of 4.6. For the 51 with this case's charges, the mean error was +10.5, with a standard deviation of 5.4. For the 17 with this ion, the mean error was +11.2, with a standard deviation of 5.1. Too few have this ligand to give an error for those.", "log₁₀ K of binding": {"ωB97M-V": 7.8, "PBE0-D3(BJ)": 7.9, "r²SCAN-D4": 7.5, "LC-ωPBE-D3(BJ)": 8.2}, "agreement": "The 4 methods agree in sign, and span 0.7, or 9% of ωB97M-V's value. They share the structures and the model of the water, whose errors aren't in that spread.", "in_another_continuum": {"ωB97M-V in C-PCM": 12.8}}], "free_energy's_parts_kJ_per_mol": {"ωB97M-V energy in a vacuum": -1151.4, "ωB97M-V SMD solvation": 1115.5, "B3LYP-D4 nuclear motion, with spin and symmetry": -8.4, "total with no outer waters": -44.4, "ωB97M-V change to the model with outer waters": 19.6, "total with 12 outer waters": -24.8}, "species": [{"species": "[In(H₂O)₆]³⁺", "spin": "singlet", "coordination_number": 6, "shape": "octahedral", "bonds_to_the_centre": [{"donor": "H₂O", "B3LYP-D4_lengths_Å": [2.191, 2.192, 2.193, 2.193, 2.197, 2.199], "ωB97M-V_bond_orders": [0.33, 0.33, 0.33, 0.33, 0.33, 0.33]}], "ωB97M-V_charges_e": {"In": 1.79, "H₂O, on average": 0.2}, "most_positive_proton": {"on": "O", "ωB97M-V_charge_e": 0.451, "B3LYP-D4_bond_length_Å": 0.974}, "ωB97M-V_levels_eV": {"highest filled": -13.05, "lowest empty": -0.287}, "ωB97M-V_dipole_D": 6.04, "ωB97M-V_SMD_solvation_energy_kJ_per_mol": -1974.4, "B3LYP-D4_zero_point_energy_kJ_per_mol": 389.9, "symmetry_number": 24, "searched": {"relaxations by the learned potential": 264, "constitutions ranked by DFT": 9, "forms that DFT began to relax": 6}, "other_forms": [{"form": "[In(H₂O)₇]³⁺", "spin": "singlet", "shape": "capped trigonal prismatic", "donors": {"H₂O": 7}, "free_energy_above_it_with_no_outer_waters_kJ_per_mol": {"ωB97M-V": 15.3, "PBE0-D3(BJ)": 21.7, "r²SCAN-D4": 11.4, "LC-ωPBE-D3(BJ)": 23.9}}, {"form": "[In(H₂O)₈]³⁺", "spin": "singlet", "shape": "square antiprismatic", "donors": {"H₂O": 8}, "free_energy_above_it_with_no_outer_waters_kJ_per_mol": {"ωB97M-V": 23.5, "PBE0-D3(BJ)": 35.5, "r²SCAN-D4": 18.6, "LC-ωPBE-D3(BJ)": 40.1}}], "forms_compared_with_outer_waters": {"about": "Each is from its own search, and as DFT left it. Their free energies are by ωB97M-V and the learned potential's vibrations, and are unsure by about 10 kJ/mol. ", "forms": [{"form": "[In(H₂O)₆]³⁺", "spin": "singlet", "shape": "octahedral", "donors": {"H₂O": 6}, "free_energy_kJ_per_mol": 0}, {"form": "[In(H₂O)₈]³⁺", "spin": "singlet", "shape": "dodecahedral", "donors": {"H₂O": 8}}]}, "its_clusters_with_outer_waters": [{"hydrogen_bonds_given_to_the_outer_waters": 12, "hydrogen_bonds_taken_from_them": 3, "ωB97M-V_charge_on_them_e": 0.91, "B3LYP-D4_bonds_to_the_centre_Å": {"H₂O": [2.196, 2.199, 2.2, 2.203, 2.204, 2.215]}, "ωB97M-V_chemical_potential_less_that_with_no_outer_waters_kJ_per_mol": -68.6}, {"hydrogen_bonds_given_to_the_outer_waters": 12, "hydrogen_bonds_taken_from_them": 2, "ωB97M-V_charge_on_them_e": 0.98, "B3LYP-D4_bonds_to_the_centre_Å": {"H₂O": [2.168, 2.185, 2.198, 2.198, 2.219, 2.233]}, "ωB97M-V_chemical_potential_less_that_with_no_outer_waters_kJ_per_mol": -74.7}]}, {"species": "C₅HF₆O₂⁻", "spin": "singlet", "ωB97M-V_most_negative_donor's_charge_e": -0.64, "ωB97M-V_levels_eV": {"highest filled": -8.718, "lowest empty": 0.54}, "ωB97M-V_dipole_D": 7.58, "ωB97M-V_SMD_solvation_energy_kJ_per_mol": -195.6, "B3LYP-D4_zero_point_energy_kJ_per_mol": 166.1, "symmetry_number": 1, "searched": {"relaxations by the learned potential": 176, "constitutions ranked by DFT": 1, "forms that DFT began to relax": 5}, "its_clusters_with_outer_waters": [{"hydrogen_bonds_given_to_the_outer_waters": 0, "hydrogen_bonds_taken_from_them": 4, "ωB97M-V_charge_on_them_e": -0.23, "ωB97M-V_chemical_potential_less_that_with_no_outer_waters_kJ_per_mol": 13.3}, {"hydrogen_bonds_given_to_the_outer_waters": 0, "hydrogen_bonds_taken_from_them": 4, "ωB97M-V_charge_on_them_e": -0.21, "ωB97M-V_chemical_potential_less_that_with_no_outer_waters_kJ_per_mol": 20.0}, {"hydrogen_bonds_given_to_the_outer_waters": 0, "hydrogen_bonds_taken_from_them": 4, "ωB97M-V_charge_on_them_e": -0.23, "ωB97M-V_chemical_potential_less_that_with_no_outer_waters_kJ_per_mol": 8.4}]}, {"species": "[In(C₅HF₆O₂)(H₂O)₄]²⁺", "spin": "singlet", "coordination_number": 6, "shape": "octahedral", "opposite_each_other": ["H₂O and H₂O", "H₂O and carbonyl O of C₅HF₆O₂", "H₂O and carbonyl O of C₅HF₆O₂"], "bonds_to_the_centre": [{"donor": "carbonyl O of C₅HF₆O₂", "B3LYP-D4_lengths_Å": [2.159, 2.166], "ωB97M-V_bond_orders": [0.36, 0.35]}, {"donor": "H₂O", "B3LYP-D4_lengths_Å": [2.19, 2.19, 2.209, 2.209], "ωB97M-V_bond_orders": [0.33, 0.33, 0.32, 0.32]}], "ωB97M-V_charges_e": {"In": 1.72, "C₅HF₆O₂": -0.51, "H₂O, on average": 0.2}, "most_positive_proton": {"on": "O", "ωB97M-V_charge_e": 0.452, "B3LYP-D4_bond_length_Å": 0.975}, "ωB97M-V_levels_eV": {"highest filled": -10.051, "lowest empty": -0.791}, "ωB97M-V_dipole_D": 26.99, "ωB97M-V_SMD_solvation_energy_kJ_per_mol": -992.9, "B3LYP-D4_zero_point_energy_kJ_per_mol": 433.7, "symmetry_number": 2, "searched": {"relaxations by the learned potential": 220, "constitutions ranked by DFT": 16, "forms that DFT began to relax": 9}, "other_forms": [{"form": "[In(C₅HF₆O₂)(H₂O)₅]²⁺", "spin": "singlet", "shape": "pentagonal bipyramidal", "donors": {"carbonyl O of C₅HF₆O₂": 2, "H₂O": 5}, "free_energy_above_it_with_no_outer_waters_kJ_per_mol": {"ωB97M-V": 11.4, "PBE0-D3(BJ)": 18.2, "r²SCAN-D4": 9.4, "LC-ωPBE-D3(BJ)": 19.9}}, {"form": "[In(C₅HF₆O₂)(H₂O)₆]²⁺", "spin": "singlet", "shape": "square antiprismatic", "donors": {"carbonyl O of C₅HF₆O₂": 2, "H₂O": 6}, "free_energy_above_it_with_no_outer_waters_kJ_per_mol": {"ωB97M-V": 20.2, "PBE0-D3(BJ)": 33.7, "r²SCAN-D4": 15.6, "LC-ωPBE-D3(BJ)": 37.1}}], "B3LYP-D4_harmonic_wavenumbers_cm⁻¹": "32i 8 22 34 48 55 83 93 96 105 108 111 121 131 131 135 139 151 166 180 250 251 273 318 321 349 360 369 384 390 480 486 489 499 506 511 511 525 590 593 674 675 692 695 704 744 747 778 823 839 963 1099 1108 1111 1155 1178 1180 1255 1360 1469 1575 1580 1582 1585 1593 1678 3264 3709 3712 3716 3718 3781 3785 3788 3790", "B3LYP-D4_atoms_Å": "In 0.000 0.000 0.000; F 4.048 0.993 2.398; C 3.219 0.184 3.080; F 3.966 -0.702 3.748; F 2.565 0.937 3.981; C 2.209 -0.474 2.109; O 1.527 0.382 1.478; C 2.158 -1.868 2.034; C 1.278 -2.555 1.190; C 1.284 -4.102 1.210; F 1.464 -4.582 -0.031; F 0.097 -4.554 1.653; F 2.237 -4.619 1.994; O 0.428 -2.088 0.382; H 2.830 -2.446 2.663; O -0.375 2.141 -0.269; O 1.518 0.055 -1.603; O -1.557 -0.594 -1.420; O -1.547 -0.041 1.576; H -2.388 0.396 1.349; H 1.249 0.495 -2.430; H -1.282 2.430 -0.064; H -1.628 -0.033 -2.214; H -1.265 0.340 2.427; H -1.493 -1.513 -1.740; H 2.363 0.464 -1.342; H -0.164 2.499 -1.150", "forms_compared_with_outer_waters": {"about": "Each is from its own search, and as DFT left it. Their free energies are by ωB97M-V and the learned potential's vibrations, and are unsure by about 10 kJ/mol. ", "forms": [{"form": "[In(C₅HF₆O₂)(H₂O)₄]²⁺", "spin": "singlet", "shape": "octahedral", "donors": {"carbonyl O of C₅HF₆O₂": 2, "H₂O": 4}, "free_energy_kJ_per_mol": 0}, {"form": "[In(C₅HF₆O₂)(H₂O)₅]²⁺", "spin": "singlet", "shape": "pentagonal bipyramidal", "donors": {"carbonyl O of C₅HF₆O₂": 2, "H₂O": 5}, "free_energy_kJ_per_mol": 31}]}, "its_clusters_with_outer_waters": [{"hydrogen_bonds_given_to_the_outer_waters": 8, "hydrogen_bonds_taken_from_them": 1, "ωB97M-V_charge_on_them_e": 0.73, "B3LYP-D4_bonds_to_the_centre_Å": {"carbonyl O of C₅HF₆O₂": [2.194, 2.199], "H₂O": [2.14, 2.167, 2.191, 2.192]}, "ωB97M-V_chemical_potential_less_that_with_no_outer_waters_kJ_per_mol": -56.2}], "the_first_cluster's_B3LYP-D4_atoms_Å": "In 0.000 0.000 0.000; F 3.638 0.375 3.157; C 2.702 -0.506 3.555; F 3.330 -1.521 4.162; F 1.933 0.109 4.471; C 1.840 -0.944 2.347; O 1.285 0.032 1.778; C 1.771 -2.306 2.030; C 1.023 -2.801 0.954; C 1.042 -4.324 0.680; F 1.634 -4.566 -0.505; F -0.213 -4.800 0.608; F 1.694 -5.027 1.614; O 0.314 -2.173 0.126; H 2.326 -3.010 2.643; O -0.082 2.190 -0.008; O 1.836 0.098 -1.192; O -1.265 -0.330 -1.694; O -1.699 -0.160 1.334; H -2.563 0.153 0.946; H 1.870 -0.619 -1.893; H -1.008 2.541 -0.186; H -1.701 0.453 -2.149; H -1.574 0.317 2.212; H -0.998 -0.971 -2.407; H 1.925 0.984 -1.622; H 0.529 2.548 -0.710; O -2.562 1.609 -2.884; H -2.119 1.969 -3.695; H -2.581 2.319 -2.209; O -1.299 2.438 -5.118; H -1.790 3.077 -5.657; H -0.450 2.886 -4.897; O -4.433 -0.292 -2.259; H -5.325 -0.145 -2.608; H -3.868 0.410 -2.662; O -3.974 0.744 0.250; H -4.762 0.730 0.814; H -4.233 0.313 -0.603; O -0.861 -2.155 -3.600; H -1.774 -2.502 -3.410; H -0.912 -1.772 -4.490; O 1.837 -1.954 -2.854; H 2.324 -1.857 -3.687; H 0.907 -2.125 -3.117; O 1.119 3.612 -4.383; H 1.821 3.380 -5.013; H 1.070 4.582 -4.415; O -2.560 2.965 -0.475; H -3.163 2.268 -0.115; H -2.885 3.814 -0.142; O -3.411 -2.797 -2.964; H -3.790 -1.928 -2.693; H -3.472 -3.356 -2.174; O 0.413 3.009 2.650; H 0.115 3.925 2.746; H 0.307 2.804 1.695; O -1.261 1.081 3.616; H -0.686 1.844 3.350; H -2.056 1.478 4.002; O 1.759 2.728 -1.870; H 1.534 3.063 -2.774; H 2.522 3.250 -1.576"}], "run_times": ["a search by a learned potential (OrbMol-v2, with a cheap continuum), with single points by B3LYP-D4 in C-PCM water in PySCF, 3 runs (3 to 25 atoms): 18 to 179 s each on 8 vCPUs (AMD EPYC).", "relaxation of the likeliest forms by B3LYP-D4 in C-PCM water, in PySCF, 3 runs (14 to 25 atoms): 99 to 591 s each on 8 vCPUs (AMD EPYC, Intel Xeon).", "a search by a learned potential (OrbMol-v2, with a cheap continuum), with single points and forces by B3LYP-D4 in C-PCM water in PySCF (25 atoms): 411 s on 8 vCPUs (AMD EPYC).", "relaxation of the likeliest forms by B3LYP-D4 in C-PCM water, in PySCF (3 atoms): 17 s on 4 vCPUs (AMD EPYC).", "vibrations by B3LYP-D4 in C-PCM water, in PySCF (3 atoms): 5 s on 4 vCPUs (AMD EPYC).", "def2-TZVPD single points in PySCF, in four functionals in SMD water, and in ωB97M-V also in C-PCM and a vacuum, 7 runs (3 to 25 atoms): 11 to 590 s each on 4 vCPUs (AMD EPYC, Intel Xeon).", "vibrations by B3LYP-D4 in C-PCM water, in PySCF, 5 runs (14 to 27 atoms): 216 to 1,894 s each on 16 vCPUs (AMD EPYC, Intel Xeon).", "a search of outer waters by a learned potential (OrbMol-v2, with a cheap continuum), 10 runs (50 to 69 atoms): 500 to 1,814 s each on 32 vCPUs (AMD EPYC, Intel Xeon).", "relaxation with outer waters by B3LYP-D4 in C-PCM water, in PySCF, 8 runs (50 to 61 atoms): 725 to 1,689 s each on 16 vCPUs (AMD EPYC, Intel Xeon).", "def2-TZVPD single points in PySCF, in three functionals in SMD water, 2 runs (55 atoms): 1,072 to 1,727 s each on 16 vCPUs (AMD EPYC).", "def2-TZVPD single points in PySCF, in three functionals in SMD water, 5 runs (50 to 61 atoms): 846 to 1,006 s each on 32 vCPUs (AMD EPYC, Intel Xeon).", "vibrations with outer waters by B3LYP-D4 in C-PCM water, in PySCF, 14 runs (50 to 63 atoms): 1,509 to 3,863 s each on 32 vCPUs (AMD EPYC, Intel Xeon).", "a search by a learned potential (OrbMol-v2, with a cheap continuum), with single points and forces by B3LYP-D4 in C-PCM water in PySCF (33 atoms): 727 s on 16 vCPUs (AMD EPYC).", "relaxation of the likeliest forms by B3LYP-D4 in C-PCM water, in PySCF (33 atoms): 2,092 s on 16 vCPUs (AMD EPYC).", "def2-TZVPD single points in PySCF, in four functionals in SMD water, and in ωB97M-V also in C-PCM and a vacuum, 3 runs (27 to 30 atoms): 1,194 to 1,976 s each on 8 vCPUs (AMD EPYC).", "def2-TZVPD single points in PySCF, in four functionals in SMD water, and in ωB97M-V also in C-PCM and a vacuum (33 atoms): 1,498 s on 16 vCPUs (Intel Xeon).", "vibrations by B3LYP-D4 in C-PCM water, in PySCF, 2 runs (30 to 33 atoms): 1,269 to 1,507 s each on 32 vCPUs (AMD EPYC).", "relaxation with outer waters by B3LYP-D4 in C-PCM water, in PySCF, 2 runs (63 to 69 atoms): 1,215 to 1,676 s each on 32 vCPUs (AMD EPYC).", "def2-TZVPD single points in PySCF, in three functionals in SMD water, 2 runs (63 to 69 atoms): 1,570 to 1,990 s each on 60 vCPUs (AMD EPYC, Intel Xeon)."]}